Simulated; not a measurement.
{"material": "ZrNi₃ on ZnO(000-1)", "family": "contacts to zinc oxide and gallium oxide", "design": {"semiconductor": "ZnO", "face": "(000-1)", "contact": "ZrNi3"}, "name": "ZrNi₃ on ZnO(000-1)", "semiconductor": "ZnO", "semiconductor_face": "(000-1)", "contact": "ZrNi3", "contact_structure": "relaxed from COD 1523228", "contact_space_group": "P6_3/mmc", "spin": "none, so any magnetic order is left out", "terminating_element": null, "segregated_element": null, "method": "Periodic cells of alternating semiconductor and contact, each with two interfaces and its own orientation of the contact, which takes the strain. The learned potential PET-MAD chose each cell's endings and arrangement. Our DFT code then relaxed all but the semiconductor's middle in r²SCAN (PAW, 480 eV). A barrier joins r²SCAN's Fermi level to the bulk's HSE06 band edges through the electrostatic potential in that middle, with spin–orbit coupling in the valence edge. It is the named face's, and the interface energy is the mean of that face's and the opposite one's. The interface energy is against the bulk semiconductor and the strained contact, whose strain energy is the learned potential's, at the chemical potentials given, which are in the middle of any range that is left free, and against the pure element for any added atoms. That with no reservoir has each cell at the potentials that favour it least, of those that the two crystals allow. A relaxation has settled once its forces are under 0.12 eV/Å and the next step promises under 0.03 eV, or once they are under 0.35 eV/Å and two steps have gained under 0.03 eV.", "check_against_measurements": {"summary": "This method failed its comparison with measurements on such contacts. Against published electron barriers of 28 contacts on ZnO and β-Ga₂O₃, it was 0.57 eV off (root mean square), and 0.28 eV too low on average. The difference between two contacts was 0.75 eV off, which is worse than the 0.25 eV of predicting none, as it makes barriers vary with the metal far more than measured ones do. Compounds and interface energies are unchecked. That comparison came before the search was made to favour stoichiometric faces, and a rerun of most of its cases was still worse than predicting none. The calculated gaps of ZnO and β-Ga₂O₃ are only 2.50 and 4.19 eV, against a measured 3.35 (as quoted in Allen's thesis, University of Canterbury, 2008) and 4.88 (as quoted by Mock et al., Physical Review B 96, 245205, 2017), so hole barriers are probably too low. So these values are this method's, and aren't known to be a real contact's.", "properties": {}}, "notes": ["on this polar face the barrier is rough, as the potential's slope in the semiconductor's middle is followed in a straight line to the face", "every interface is clean and at 0 K; the search lets the outer 3 to 4 Å of each crystal mix, which for a reactive metal can take up most or all of the contact, as that may be only 11 Å thick", "the search is short and can miss the lowest arrangement, and the barriers have no image lowering or band bending", "the k-mesh is shifted to leave out the zone's centre, so states at a band's very edge aren't sampled; a negative barrier means that the Fermi level lies in the band, and its size is rough", "VASP supplied the band edges' small steps from the k-mesh to the true extrema, and the spin–orbit shift", "in choosing the cells, any more or less O than a stoichiometric face has was priced at whichever end of the semiconductor's range of chemical potentials favours it least", "the search could add or remove outer atoms, so the element that meets the contact needn't be the one that usually ends this face"], "caution": "Some of these results are doubtful; see the notes after them.", "electron_barrier_eV": -0.71, "hole_barrier_eV": 3.21, "hse06_band_gap_eV": 2.5, "interface_energy_J_per_m2": -0.91, "interface_energy_with_no_reservoir_J_per_m2": 0.79, "values_are": "means over the cells", "cells_without_a_result": 0, "barrier_standard_error_eV": 0.27, "barrier_standard_error_is": "from the 0.27 eV by which such a contact's cells usually scatter", "chemical_potentials_against_the_elements_eV": {"Zn": -1.64, "O": -1.64, "Zr": -0.89, "Ni": -0.3}, "cells": [{"contact_face": "(0001)", "contact_strains_percent": [6.5, 6.5], "area_angstrom2": 27.3, "formula": "Ni16O27Zn26Zr10", "electron_barrier_eV": -0.71, "hole_barrier_eV": 3.21, "interface_energy_J_per_m2": -0.91, "rough_electron_barrier_at_the_opposite_face_eV": 0.28, "depth_of_the_deepest_atom_whose_bonding_differs_from_the_bulks_angstrom": 5.2, "k_mesh": [6, 6, 1], "largest_force_eV_per_angstrom": 0.107, "relaxation_settled": true, "thickest_mixed_layer_angstrom": 3.8, "contact_atoms": 26, "contact_atoms_over_3.6_angstrom_from_the_semiconductors": 13, "structure_from_the_learned_potential": {"lattice_angstrom": [[4.858, 2.805, 0.0], [-4.858, 2.805, 0.0], [-1.573, -1.322, 38.459]], "species": ["Zr", "Ni", "Ni", "Ni", "Ni", "Zn", "Zn", "Zr", "O", "Zr", "O", "O", "Zr", "O", "O", "Zn", "O", "Zn", "Zn", "Zn", "Zn", "Zn", "O", "O", "O", "Zn", "Zn", "Zn", "O", "O", "O", "Zn", "Zn", "Zn", "O", "O", "O", "Zn", "Zn", "Zn", "O", "O", "O", "Zn", "Zn", "Zn", "O", "O", "O", "Zn", "Zn", "Zn", "O", "O", "O", "Zn", "Zn", "Zn", "O", "O", "O", "Zr", "Zr", "Ni", "Ni", "Ni", "Zr", "Ni", "Ni", "Ni", "Zr", "Ni", "Ni", "Ni", "Zr", "Ni", "Ni", "Ni", "Zr"], "cartesian_positions_angstrom": [[1.587, 3.178, -15.86], [-0.749, 1.638, -15.522], [-3.498, 3.181, -15.524], [-0.78, 4.698, -15.465], [-1.75, 3.073, -13.842], [1.181, 1.827, -13.436], [1.057, 4.472, -13.481], [3.588, 3.269, -13.168], [-0.198, 4.802, -11.883], [-1.436, 3.188, -11.306], [-1.37, 1.22, -10.901], [-2.988, 3.681, -10.022], [-4.804, 2.896, -10.009], [-0.132, 3.708, -9.698], [0.056, 0.208, -7.817], [0.282, 3.414, -7.842], [-1.565, 2.798, -7.378], [2.97, 3.707, -7.649], [1.947, 1.286, -7.969], [-1.615, 2.822, -5.368], [0.027, 0.003, -5.599], [1.596, 2.785, -5.621], [1.59, 0.956, -4.934], [-1.62, 0.892, -4.984], [0.037, 3.774, -4.936], [1.619, 0.935, -2.929], [-1.619, 0.935, -2.929], [0.0, 3.74, -2.929], [-1.619, 2.805, -2.296], [0.0, 0.0, -2.296], [1.619, 2.805, -2.296], [-1.619, 2.805, -0.316], [0.0, 0.0, -0.316], [1.619, 2.805, -0.316], [1.619, 0.935, 0.316], [-1.619, 0.935, 0.316], [0.0, 3.74, 0.316], [1.619, 0.935, 2.296], [-1.619, 0.935, 2.296], [0.0, 3.74, 2.296], [-1.619, 2.805, 2.929], [0.0, 0.0, 2.929], [1.619, 2.805, 2.929], [-1.622, 2.8, 4.894], [0.0, -0.005, 4.894], [1.618, 2.801, 4.894], [1.618, 0.933, 5.55], [-1.618, 0.931, 5.548], [-0.002, 3.735, 5.547], [3.24, 3.724, 7.496], [-0.007, 3.732, 7.495], [-3.238, 3.734, 7.498], [1.634, 2.814, 8.18], [-1.643, 2.802, 8.181], [0.004, 5.578, 8.184], [1.193, 2.612, 10.066], [-1.246, 2.515, 10.065], [0.053, 0.448, 10.072], [0.031, 4.624, 11.382], [2.441, 3.288, 11.386], [-2.468, 3.235, 11.388], [-1.619, 4.649, 12.578], [1.62, 4.648, 12.746], [2.504, 3.126, 14.801], [-0.137, 4.648, 14.803], [-2.357, 3.365, 14.802], [0.005, 1.846, 14.926], [-0.895, 3.396, 16.828], [3.963, 3.096, 16.83], [1.799, 1.844, 16.829], [1.622, 4.648, 16.886], [-0.168, 4.645, 18.848], [-2.341, 3.392, 18.854], [2.516, 3.099, 18.855], [0.008, 1.846, 18.87], [-0.925, 3.442, 20.868], [3.943, 3.06, 20.856], [1.862, 1.842, 20.879], [1.601, 4.652, 20.882]]}, "structure_relaxed_in_r2scan": {"lattice_angstrom": [[4.858, 2.805, 0.0], [-4.858, 2.805, 0.0], [-1.672, -1.263, 38.35]], "species": ["Zr", "Ni", "Ni", "Ni", "Ni", "Zn", "Zn", "Zr", "O", "Zr", "O", "O", "Zr", "O", "O", "Zn", "O", "Zn", "Zn", "Zn", "Zn", "Zn", "O", "O", "O", "Zn", "Zn", "Zn", "O", "O", "O", "Zn", "Zn", "Zn", "O", "O", "O", "Zn", "Zn", "Zn", "O", "O", "O", "Zn", "Zn", "Zn", "O", "O", "O", "Zn", "Zn", "Zn", "O", "O", "O", "Zn", "Zn", "Zn", "O", "O", "O", "Zr", "Zr", "Ni", "Ni", "Ni", "Zr", "Ni", "Ni", "Ni", "Zr", "Ni", "Ni", "Ni", "Zr", "Ni", "Ni", "Ni", "Zr"], "cartesian_positions_angstrom": [[1.699, 3.138, -15.804], [-0.622, 1.56, -15.424], [-3.357, 3.088, -15.509], [-0.689, 4.606, -15.401], [-1.698, 2.953, -13.777], [1.253, 1.694, -13.471], [1.101, 4.352, -13.386], [3.62, 3.116, -13.026], [-0.127, 4.641, -11.78], [-1.373, 3.057, -11.22], [-1.175, 1.103, -10.953], [-3.022, 3.44, -10.184], [-4.866, 2.741, -9.681], [-0.149, 3.561, -9.497], [0.338, 0.659, -7.796], [0.217, 2.764, -7.672], [-1.735, 2.618, -7.385], [2.612, 3.636, -7.812], [2.421, 1.345, -8.329], [-1.692, 2.893, -5.413], [0.02, 0.124, -5.713], [1.51, 2.949, -5.573], [1.55, 1.062, -4.903], [-1.641, 0.966, -4.945], [-0.097, 3.924, -4.887], [1.619, 0.935, -2.929], [-1.619, 0.935, -2.929], [0.0, 3.74, -2.929], [-1.619, 2.805, -2.296], [0.0, 0.0, -2.296], [1.619, 2.805, -2.296], [-1.619, 2.805, -0.316], [0.0, 0.0, -0.316], [1.619, 2.805, -0.316], [1.619, 0.935, 0.316], [-1.619, 0.935, 0.316], [0.0, 3.74, 0.316], [1.619, 0.935, 2.296], [-1.619, 0.935, 2.296], [0.0, 3.74, 2.296], [-1.619, 2.805, 2.929], [0.0, 0.0, 2.929], [1.619, 2.805, 2.929], [-1.621, 2.796, 4.902], [0.004, -0.004, 4.902], [1.618, 2.803, 4.902], [1.622, 0.935, 5.573], [-1.616, 0.926, 5.572], [-0.005, 3.735, 5.572], [3.251, 3.711, 7.532], [-0.022, 3.735, 7.532], [-3.225, 3.753, 7.533], [1.62, 2.83, 8.223], [-1.645, 2.781, 8.222], [0.029, 5.586, 8.222], [1.087, 2.768, 10.128], [-1.324, 2.343, 10.123], [0.249, 0.463, 10.129], [0.072, 4.504, 11.256], [2.534, 3.38, 11.264], [-2.586, 3.271, 11.263], [-1.611, 4.652, 12.426], [1.629, 4.653, 12.772], [2.512, 3.094, 14.68], [-0.163, 4.653, 14.677], [-2.34, 3.398, 14.68], [0.001, 1.845, 14.752], [-0.882, 3.383, 16.732], [3.977, 3.112, 16.73], [1.772, 1.843, 16.731], [1.632, 4.649, 16.735], [-0.14, 4.648, 18.76], [-2.358, 3.379, 18.77], [2.506, 3.111, 18.77], [0.0, 1.843, 18.798], [-0.922, 3.428, 20.784], [3.953, 3.062, 20.788], [1.86, 1.839, 20.816], [1.619, 4.638, 20.862]]}}], "notes_on_the_results": {"notes": ["at electron barriers under 0.37 eV the Fermi level is inside r²SCAN's own conduction band, whose electrons may hold the barrier up", "in its cell the two crystals have mixed, so the interface isn't abrupt: the barrier there is that of the mixed layer found, and not of the contact's own crystal and face, and the interface energy includes the heat of that reaction, as far as this thin cell and short search let it go", "the search could add or remove atoms at the chemical potentials given, as if from a reservoir, and the interface energy includes what that gained; had the two crystals been their only source, with pure elements left over, the same cells would give 0.79 J/m², or less if those elements reacted in turn"]}, "run_times": ["structure search with the learned potential PET-MAD, 3 runs (79 to 237 atoms): 538 to 870 s each on 16 vCPUs (AMD EPYC, Intel Xeon).", "r²SCAN relaxation in our DFT code (79 atoms): 494 s on 16 vCPUs (Intel Xeon).", "r²SCAN single point in our DFT code (79 atoms): 291 s on 16 vCPUs (AMD EPYC)."]}